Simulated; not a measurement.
{"formula": "CaCuAlSi2", "space_group": "I-4m2", "property": "electric field gradients and quadrupole couplings", "method": {"name": "r²SCAN", "program": "dft", "known_error": "In our tests on 74 crystals, 83 quadrupole couplings of various elements lay typically 10% from the measured ones, and within 25% four times in five, though small ones can be far off."}, "notes": ["The gradients are for atoms at rest. Vzz is the tensor's principal value of largest size. A coupling is the size of eQVzz/h, for the isotope's tabulated quadrupole moment Q (Stone, IAEA, INDC(NDS)-0833, 2021)."], "caution": "Some of these results are doubtful; see the notes after them.", "structure": {"cell": {"a": 4.114, "c": 10.223}, "sites": [["Ca", "2a", 0, 0, 0], ["Cu", "2c", 0, 0.5, 0.25], ["Al", "2d", 0, 0.5, 0.75], ["Si", "4e", 0, 0, 0.3846]], "relaxed_in": "r²SCAN", "starting_structure": "a calculated one from the Alexandria database"}, "values": {"sites": {"Ca": {"Vzz_1e21_V_per_m2": 0.63, "asymmetry": 0.0, "isotope": "43Ca", "quadrupole_coupling_size_MHz": 0.622, "highest_NQR_line_MHz": 0.133}, "Cu": {"Vzz_1e21_V_per_m2": -1.7, "asymmetry": 0.0, "Vzz_axis": "along c", "isotope": "63Cu", "quadrupole_coupling_size_MHz": 9.02, "highest_NQR_line_MHz": 4.51}, "Al": {"Vzz_1e21_V_per_m2": -1.28, "asymmetry": 0.0, "isotope": "27Al", "quadrupole_coupling_size_MHz": 4.53, "highest_NQR_line_MHz": 1.36}, "Si": {"Vzz_1e21_V_per_m2": 2.14, "asymmetry": 0.07}}}, "ground_state": {"method": "r²SCAN", "program": "dft", "energy_above_hull_meV_per_atom": 33, "magnetic_order": "none"}, "notes_on_the_results": {"notes": ["By Löwdin's projections, Cu's d orbitals hold 9.71 electrons, and dxy + dx²−y² − (dxz + dyz)/2 − dz² is −0.01, with z along the axis of Vzz. These counts move charge from anions to cations, so they compare only between sites with like neighbours, and to about 0.03 electron. A positive imbalance makes Vzz more positive, but uneven p orbitals, which aren't counted, often outweigh it.", "At Ca, Al and Si, a coarser mesh of k-points may change the gradient by up to a quarter, or by 0.04 × 10²¹ V/m² where it is small."]}, "run_times": {"this_property": ["r²SCAN single point with electric field gradients, 2 runs (5 atoms): 18 s (2,304 k-points) and 28 s (4,608 k-points) on 4 vCPUs (AMD EPYC).", "r²SCAN single point (5 atoms, 972 k-points): 9 s on 4 vCPUs (AMD EPYC).", "Together these used 3.7 vCPU-minutes."]}}